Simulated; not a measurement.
{"formula": "YCoSn2", "space_group": "Immm", "property": "Bader charges", "method": {"name": "r²SCAN, with Bader's analysis of the density", "program": "our DFT code", "known_error": "In our tests on over 100 crystals, our DFT code's and VASP's mean charges of an element differed by 0.01 e in the median, and by about 0.3 e at most, in perchlorates, where our DFT code's match a calculation with all the electrons."}, "notes": ["Sites are numbered by element in the order of the structure's list, and are given only where an element's atoms differ by 0.05 e or more.", "A Bader charge is not an oxidation state: in a salt it's usually smaller, and in an alloy it also counts how the atoms share the space.", "Our own script averages the atoms' charges, and gives any maximum of the density on a bond between two like atoms of a non-metal or metalloid to those atoms.", "Electrons between the atoms, as in an electride, count as an atom's unless the density has a maximum there.", "The values leave out spin–orbit coupling.", "The remaining notes are on the crystal's structure and ground state.", "r²SCAN puts the magnetic metals Cr, Fe and Co too low in energy beside many of their compounds, so one that has been made can seem unstable, most of all where that element is among its competing phases."], "values": {"mean_charges_e": {"Y": 1.64, "Co": -0.73, "Sn": -0.45}, "charges_of_unlike_sites_e": {"Y1": 1.7, "Y2": 1.58, "Sn1": -0.29, "Sn2": -0.93, "Sn3": -0.29}, "mean_basin_volumes_Å3": {"Y": 16.8, "Co": 17.1, "Sn": 25.8}}, "structure": {"cell": {"a": 4.438, "b": 9.277, "c": 16.638}, "sites": [["Y", "4g", 0, 0.2308, 0], ["Y", "4i", 0, 0, 0.2097], ["Co", "8l", 0, 0.2512, 0.3535], ["Sn", "4i", 0, 0, 0.4137], ["Sn", "4j", 0.5, 0, 0.0835], ["Sn", "8l", 0, 0.3335, 0.1968]], "relaxed_in": "r²SCAN", "starting_structure": "a calculated one from the Alexandria database"}, "ground_state": {"method": "r²SCAN", "program": "our DFT code", "energy_above_hull_meV_per_atom": 80, "magnetic_order": "none"}, "run_times": {"this_property": ["Our DFT code, r²SCAN single point with Bader charges (16 atoms, 288 k-points): 34 s on 16 vCPUs (Intel Xeon)."]}}